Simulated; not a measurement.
{"formula": "Y2Ni4IrGe3", "space_group": "P-4m2", "property": "electric field gradients and quadrupole couplings", "method": {"name": "r²SCAN", "program": "our DFT code", "known_error": "These runs use's own PAW data, which differ from the ground state's."}, "notes": ["The gradients are for atoms at rest. Vzz is the tensor's principal value of largest size. A coupling is the size of eQVzz/h, for the isotope's tabulated quadrupole moment Q (Stone, IAEA, INDC(NDS)-0833, 2021). A site's number counts its element's sites in the structure's order.", "Spin–orbit coupling is left out, which can move the gradients at and beside Ir. In our tests it moved some heavy elements' by next to nothing, and Bi's in Bi₂Se₃ by over half."], "caution": "Some of these results are doubtful; see the notes after them.", "structure": {"cell": {"a": 3.972, "c": 9.99}, "sites": [["Y", "2g", 0, 0.5, 0.2499], ["Ni", "1a", 0, 0, 0], ["Ni", "1b", 0.5, 0.5, 0], ["Ni", "2g", 0, 0.5, 0.6407], ["Ir", "1c", 0.5, 0.5, 0.5], ["Ge", "1d", 0, 0, 0.5], ["Ge", "2g", 0, 0.5, 0.8727]], "relaxed_in": "r²SCAN", "starting_structure": "a calculated one from the Alexandria database"}, "values": {"sites": {"Y": {"Vzz_1e21_V_per_m2": -1.99, "asymmetry": 0.15}, "Ni1": {"Vzz_1e21_V_per_m2": -0.24, "asymmetry": 0.0, "isotope": "61Ni", "quadrupole_coupling_size_MHz": 0.929, "highest_NQR_line_MHz": 0.465}, "Ni2": {"Vzz_1e21_V_per_m2": -0.11, "asymmetry": 0.0, "isotope": "61Ni", "quadrupole_coupling_size_MHz": 0.419, "highest_NQR_line_MHz": 0.209}, "Ni3": {"Vzz_1e21_V_per_m2": -1.2, "asymmetry": 0.86, "isotope": "61Ni", "quadrupole_coupling_size_MHz": 4.71, "highest_NQR_line_MHz": 2.63}, "Ir": {"Vzz_1e21_V_per_m2": -7.94, "asymmetry": 0.0, "Vzz_axis": "along c", "isotope": "191Ir", "quadrupole_coupling_size_MHz": 157, "highest_NQR_line_MHz": 78.3}, "Ge1": {"Vzz_1e21_V_per_m2": -2.3, "asymmetry": 0.0, "isotope": "73Ge", "quadrupole_coupling_size_MHz": 10.9, "highest_NQR_line_MHz": 1.82}, "Ge2": {"Vzz_1e21_V_per_m2": -0.91, "asymmetry": 0.51, "isotope": "73Ge", "quadrupole_coupling_size_MHz": 4.3, "highest_NQR_line_MHz": 0.701}}}, "ground_state": {"method": "r²SCAN", "program": "our DFT code", "energy_above_hull_meV_per_atom": 79, "magnetic_order": "none"}, "notes_on_the_results": {"notes": ["By Löwdin's projections in our DFT code, Ir's d orbitals hold 8.11 electrons, and dxy + dx²−y² − (dxz + dyz)/2 − dz² is −0.09, with z along the axis of Vzz. These counts move charge from anions to cations, so they compare only between sites with like neighbours, and to about 0.03 electron. A positive imbalance makes Vzz more positive, but uneven p orbitals, which aren't counted, often outweigh it.", "The gradient at Ir is less sure than the known error says.", "The gradient at Ni1, Ni2 and Ni3 is less sure than the known error says. In our repeats of gradients over 0.3 × 10²¹ V/m² that passed our other checks, our DFT code's and VASP's sizes differed by over a quarter at 17 of 48 sites of Ni, against 4% of the sites of most other elements.", "At Y, Ni1, Ni2, Ni3, Ge1 and Ge2, a coarser mesh of k-points may change the gradient by up to a quarter, or by 0.04 × 10²¹ V/m² where it is small.", "Where the asymmetry is near 1, Vzz's sign and axis say little."]}, "run_times": {"this_property": ["Our DFT code, r²SCAN single point with electric field gradients (10 atoms, 2,560 k-points): 2.8 min on 4 vCPUs (Intel Xeon).", "Our DFT code, r²SCAN single point with electric field gradients on a coarser k-mesh as a check (10 atoms, 1,152 k-points): 97 s on 4 vCPUs (Intel Xeon).", "Our DFT code, r²SCAN single point (10 atoms, 588 k-points): 64 s on 4 vCPUs (AMD EPYC).", "Together these used 22 vCPU-minutes."]}}